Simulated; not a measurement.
{"formula": "Mo4Rh5Zn", "space_group": "P4/mmm", "property": "optical response and colour of a metal", "method": {"name": "r²SCAN", "program": "dft", "known_error": "In our tests on 21 metals, its reflectance near 633 nm missed the measured one by 4 percentage points in the median, but by 19 to 28 in copper, TiN and AuAl₂, and in an earlier test by 38 in VN."}, "notes": ["The spectrum is that of independent particles, without local fields or spin–orbit coupling. The free electrons' damping isn't calculated, but taken as 0.1 eV. The transitions between bands are smeared by 0.1 eV, and their lifetimes, which would smooth peaks and dips, are left out.", "A reflectance is a flat surface's at normal incidence, and the colour is that of its mirror reflection in daylight. They and ε are means over polarisations. The film is free-standing and has that mean ε, and the sunlight is AM1.5G. The sphere is far smaller than the wavelength, and a value for a range is a mean over photon energy.", "The lowest plasmon is taken as the first energy at which ε₁ rises through zero with an ε₂ under 2, or under 5 if that zero is sharp. The strongest peak of energy loss can lie far higher. Over 8 eV ε₁ often grazes zero, so the plasmon can be many eV wide, and another zero could have counted. Its energy hasn't been tested against measurement."], "structure": {"cell": {"a": 2.754, "c": 18.804}, "sites": [["Mo", "2g", 0, 0, 0.1029], ["Mo", "2g", 0, 0, 0.3085], ["Rh", "1c", 0.5, 0.5, 0], ["Rh", "2h", 0.5, 0.5, 0.2048], ["Rh", "2h", 0.5, 0.5, 0.4057], ["Zn", "1b", 0, 0, 0.5]], "relaxed_in": "r²SCAN", "starting_structure": "a calculated one from the Alexandria database"}, "values": {"unscreened_plasma_energy_of_free_electrons_eV": 6.49, "least_unscreened_plasma_energy_over_polarisations_eV": 5.32, "polarisation_of_plasmon_and_onset": "across c", "lowest_plasmon_eV": 10.34, "interband_onset_eV": null, "reflectance_percent": {"450 nm": 65, "550 nm": 67, "633 nm": 66, "650 nm": 66}, "permittivity_at_633_nm": {"ε1": -3.0, "ε2": 41}, "interband_ε2": {"0.5 eV": 52, "0.75 eV": 34, "1 eV": 41, "1.25 eV": 45, "1.5 eV": 49, "2 eV": 41, "3 eV": 26, "5 eV": 9.6}, "plasmonic_quality_−ε1/ε2_at_633_nm": 0.07, "colour_CIELAB": {"L*": 85, "a*": -1, "b*": 1, "C*": 1}, "sunlight_absorbed_by_an_opaque_piece_percent": 32, "daylight_through_a_10_nm_film_percent": 10, "width_of_hyperbolic_range_eV": 0.0, "absorption_of_a_small_sphere_in_water_um2_per_um3": {"400 to 700 nm": 7.9, "700 to 1350 nm": 3.1}, "mean_interband_ε2_from_800_to_2500_nm": 42}, "ground_state": {"method": "r²SCAN", "program": "dft", "energy_above_hull_meV_per_atom": 8, "magnetic_order": "none"}, "notes_on_the_results": {"notes": ["The free electrons' plasma energy is 6.49 eV (7.0 across c and 5.3 along c). The plasmon is given for light polarised across c, where the crystal conducts best. That polarisation's ε₁ first rises through zero at 1.16 eV, but with an ε₂ of 49 that is too damped to count as a plasmon. The lowest zero that is sharp, or has little loss, is the plasmon at 10.34 eV.", "Up to 8 eV, the mean ε₂ of the transitions between bands has a local peak of 48 at 1.5 eV. For light polarised across c, the ε₂ of the transitions between bands is already over 1 at 0.3 eV, the lowest energy that is looked at, so no onset is given. A clear window, in which it stays under 1 just above the plasmon, is looked for only where the plasmon lies under 5 eV.", "At 633 nm, depending on the polarisation, it reflects 67% across c and 64% along c, a contrast of 3 points.", "The absorption of a small sphere of it in water has no strong, clear peak between 0.5 and 5 eV, but rises to 42 μm² per μm³ by 5 eV. The sphere's plasmon needs ε₁ near −3.5 and a small ε₂.", "From 1.48 eV to 1.58 eV, ε₁ is negative for one polarisation and positive for another. But to count as hyperbolic it has to be larger in size than ε₂ in both, and no such range is 0.05 eV wide. Within that stretch it comes nearest at 1.52 eV, where ε is 2.4 + 52i across c and −2.0 + 46i along c."]}, "run_times": {"this_property": ["r²SCAN single point with independent-particle optics (10 atoms, 484 k-points, 242-point k-mesh for the optics, 169 bands, k·p interpolation between the k-points): 2.8 min on 4 vCPUs (AMD EPYC)."]}}